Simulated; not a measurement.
{"formula": "Ti3Pd4P4", "space_group": "Pm", "property": "Bader charges", "method": {"name": "r²SCAN, with Bader's analysis of the density", "program": "our DFT code", "known_error": "In our tests on over 100 crystals, our DFT code's and VASP's mean charges of an element differed by 0.01 e in the median, and by about 0.3 e at most, in perchlorates, where our DFT code's match a calculation with all the electrons."}, "notes": ["Sites are numbered by element in the order of the structure's list, and are given only where an element's atoms differ by 0.05 e or more.", "A Bader charge is not an oxidation state: in a salt it's usually smaller, and in an alloy it also counts how the atoms share the space.", "Our own script averages the atoms' charges, and gives any maximum of the density on a bond between two like atoms of a non-metal or metalloid to those atoms.", "Electrons between the atoms, as in an electride, count as an atom's unless the density has a maximum there."], "values": {"mean_charges_e": {"Ti": 1.53, "Pd": -0.34, "P": -0.8}, "charges_of_unlike_sites_e": {"Pd1": -0.27, "Pd2": -0.29, "Pd3": -0.39, "Pd4": -0.43, "P1": -0.78, "P2": -0.59, "P3": -0.84, "P4": -0.99}, "mean_basin_volumes_Å3": {"Ti": 9.9, "Pd": 16.8, "P": 17.9}}, "structure": {"cell": {"a": 6.256, "b": 3.691, "c": 7.29, "beta": 91.3}, "sites": [["Ti", "1a", 0, 0, 0], ["Ti", "1a", 0.4991, 0, 0.1443], ["Ti", "1b", 0.5735, 0.5, 0.5073], ["Pd", "1a", 0.385, 0, 0.7622], ["Pd", "1a", 0.8925, 0, 0.3953], ["Pd", "1b", 0.1841, 0.5, 0.2664], ["Pd", "1b", 0.6788, 0.5, 0.8864], ["P", "1a", 0.3049, 0, 0.4453], ["P", "1a", 0.8027, 0, 0.705], ["P", "1b", 0.2714, 0.5, 0.9503], ["P", "1b", 0.7809, 0.5, 0.2017]], "relaxed_in": "r²SCAN", "starting_structure": "a calculated one from the Open Quantum Materials Database"}, "ground_state": {"method": "r²SCAN", "program": "our DFT code", "energy_above_hull_meV_per_atom": 25, "magnetic_order": "none"}, "run_times": {"this_property": ["Our DFT code, r²SCAN single point with Bader charges (11 atoms, 512 k-points): 24 s on 16 vCPUs (AMD EPYC)."]}}